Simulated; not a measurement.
{"formula": "CuScSnTeSe2", "space_group": "Cmcm", "property": "electric field gradients and quadrupole couplings", "method": {"name": "r²SCAN", "program": "dft", "known_error": "In our tests on 74 crystals, 83 quadrupole couplings of various elements lay typically 10% from the measured ones, and within 25% four times in five, though small ones can be far off."}, "notes": ["The gradients are for atoms at rest. Vzz is the tensor's principal value of largest size. A coupling is the size of eQVzz/h, for the isotope's tabulated quadrupole moment Q (Stone, IAEA, INDC(NDS)-0833, 2021).", "Spin–orbit coupling is left out, which can move the gradients at and beside Sn and Te. In our tests it moved some heavy elements' by next to nothing, and Bi's in Bi₂Se₃ by over half.", "The remaining notes are on the crystal's structure and ground state.", "r²SCAN puts Cu's and Ag's filled d levels too high, so such a compound's gap is typically 0.6 to 1.1 eV too narrow, and can close."], "values": {"sites": {"Cu": {"Vzz_1e21_V_per_m2": 2.35, "asymmetry": 0.59, "Vzz_axis": "along a", "isotope": "63Cu", "quadrupole_coupling_size_MHz": 12.5, "highest_NQR_line_MHz": 6.62}, "Sc": {"Vzz_1e21_V_per_m2": 1.22, "asymmetry": 0.12, "isotope": "45Sc", "quadrupole_coupling_size_MHz": 6.5, "highest_NQR_line_MHz": 1.39}, "Sn": {"Vzz_1e21_V_per_m2": 4.41, "asymmetry": 0.2}, "Te": {"Vzz_1e21_V_per_m2": 14.0, "asymmetry": 0.77}, "Se": {"Vzz_1e21_V_per_m2": 6.82, "asymmetry": 0.79}}}, "structure": {"cell": {"a": 3.977, "b": 13.568, "c": 10.701}, "sites": [["Cu", "4c", 0, 0.4671, 0.25], ["Sc", "4a", 0, 0, 0], ["Sn", "4c", 0, 0.7875, 0.25], ["Te", "4c", 0, 0.0924, 0.25], ["Se", "8f", 0, 0.3685, 0.061]], "relaxed_in": "r²SCAN", "starting_structure": "a calculated one from the Open Quantum Materials Database"}, "ground_state": {"method": "r²SCAN", "program": "dft", "energy_above_hull_meV_per_atom": 110, "magnetic_order": "none"}, "notes_on_the_results": {"notes": ["By Löwdin's projections, Cu's d orbitals hold 9.76 electrons, and dxy + dx²−y² − (dxz + dyz)/2 − dz² is 0.00, with z along the axis of Vzz. These counts move charge from anions to cations, so they compare only between sites with like neighbours, and to about 0.03 electron. A positive imbalance makes Vzz more positive, but uneven p orbitals, which aren't counted, often outweigh it."]}, "run_times": {"this_property": ["r²SCAN single point with electric field gradients, 2 runs (12 atoms): 17 s (324 k-points) and 30 s (648 k-points) on 16 vCPUs (AMD EPYC).", "r²SCAN single point (12 atoms, 324 k-points): 19 s on 16 vCPUs (AMD EPYC).", "Together these used 18 vCPU-minutes."]}}